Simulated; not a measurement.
{"formula": "Ho8CoGa3", "space_group": "P6_3mc", "property": "Bader charges", "method": {"name": "r²SCAN, with Bader's analysis of the density", "program": "our DFT code", "known_error": "In our tests on ten compounds of lanthanides with 4f in the core, our DFT code's charge on the lanthanide was 0.03 to 0.08 e higher than VASP's, and no other element's differed by more."}, "notes": ["Sites are numbered by element in the order of the structure's list, and are given only where an element's atoms differ by 0.05 e or more.", "A Bader charge is not an oxidation state: in a salt it's usually smaller, and in an alloy it also counts how the atoms share the space.", "Our own script averages the atoms' charges, and gives any maximum of the density on a bond between two like atoms of a non-metal or metalloid to those atoms.", "Electrons between the atoms, as in an electride, count as an atom's unless the density has a maximum there.", "The remaining notes are on the crystal's structure and ground state.", "Ho is calculated as trivalent, with its 4f electrons held in the core, so their moment and levels are left out. Its PAW file is pslibrary's, regenerated with an added f projector that was set by agreement with VASP."], "caution": "The crystal's structure or ground state is in some doubt; see the notes after the results.", "values": {"mean_charges_e": {"Ho": 1.14, "Co": -2.63, "Ga": -2.17}, "charges_of_unlike_sites_e": {"Ho1": 1.2, "Ho2": 1.12, "Ho3": 1.12, "Ho4": 1.15}, "mean_basin_volumes_Å3": {"Ho": 20.0, "Co": 29.2, "Ga": 34.0}}, "structure": {"cell": {"a": 9.889, "c": 6.873}, "sites": [["Ho", "2a", 0, 0, 0], ["Ho", "2b", "1/3", "2/3", 0.0978], ["Ho", "6c", 0.1728, 0.8272, 0.7791], ["Ho", "6c", 0.4632, 0.5368, 0.4787], ["Co", "2b", "1/3", "2/3", 0.7122], ["Ga", "6c", 0.1638, 0.8362, 0.2281]], "relaxed_in": "r²SCAN", "starting_structure": "a calculated one from the Materials Project"}, "ground_state": {"method": "r²SCAN", "program": "our DFT code", "energy_above_hull_meV_per_atom": 0, "magnetic_order_without_4f_moments": "none"}, "notes_on_the_results": {"notes": ["The remaining notes are on the crystal's structure and ground state.", "The ground state's bands, in r²SCAN, touch or overlap only slightly, and that functional can close a real gap."]}, "run_times": {"this_property": ["Our DFT code, r²SCAN single point with Bader charges (24 atoms, 200 k-points): 77 s on 16 vCPUs (AMD EPYC)."]}}